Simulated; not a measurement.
{"formula": "K2LaCeO4", "space_group": "P2/m", "property": "effective masses", "method": {"name": "r²SCAN+U without spin–orbit coupling or phonons, as the bare bands' conductivity masses, averaged over each edge's carriers at 300 K", "program": "The DFT code and BoltzTraP2 26.3.1"}, "notes": ["A carrier's mass is the harmonic mean over directions.", "The distance to the next band is the least at one k-point, among the states within 0.1 eV of the edge.", "The moments are held in their order, which a real crystal may have lost at 300 K. Another order, even of nearly the same energy, can halve or double a heavy mass.", "Values are capped at 50 mₑ. A heavier mass is only rough, and the interpolation's noise can make it far too light.", "These masses can depend strongly on the U, and with the same U two codes differed by a quarter in one of our tests. Real carriers in such a crystal may hop as small polarons, which are left out.", "The remaining notes are on the crystal's structure and ground state.", "In our tests on UO₂, CeO₂ and CeF₃, the gap in r²SCAN+U was about 1 to 3 eV too narrow (against the measured gaps in Chen and Kaltsoyannis, J. Phys. Chem. C 126, 11426, 2022; Lukens et al., Chemical Science, 2023; and Itoh et al., Journal of Luminescence, 2009).", "r²SCAN+U can choose the wrong magnetic order, or give one to a crystal that really has none."], "caution": "Some of these results are doubtful; see the notes after them.", "structure": {"cell": {"a": 6.388, "b": 3.689, "c": 6.57, "beta": 108.93}, "sites": [["K", "1a", 0, 0, 0], ["K", "1e", 0.5, 0.5, 0], ["La", "1f", 0, 0.5, 0.5], ["Ce", "1g", 0.5, 0, 0.5], ["O", "2m", 0.2341, 0, 0.6927], ["O", "2n", 0.2719, 0.5, 0.3073]], "relaxed_in": "r²SCAN+U (U = 1 eV on Ce)", "starting_structure": "a calculated one from the Alexandria database"}, "values": {"electron_mass_mₑ": 0.88, "electron_masses_by_direction_mₑ": {"at 2° from the normal to the ab plane": 0.72, "at 2° from a": 0.97, "along b": 1.0}, "electron_density_of_states_mass_mₑ": 1.4, "effective_density_of_conduction_states_at_300_K_per_cm3": 4.3e+19, "distance_to_the_next_conduction_band_of_its_spin_eV": 0.02, "hole_mass_mₑ": "over 50", "hole_masses_by_direction_mₑ": {"at 4° from c": "over 50", "along b": "over 50", "at 4° from the normal to the bc plane": "over 50"}, "hole_density_of_states_mass_mₑ": 29, "effective_density_of_valence_states_at_300_K_per_cm3": 3.8e+21, "distance_to_the_next_valence_band_of_its_spin_eV": 2.88}, "ground_state": {"method": "r²SCAN+U", "program": "dft", "energy_above_hull_meV_per_atom": 0, "magnetic_order": "antiferromagnetic"}, "notes_on_the_results": {"notes": ["Holes: 270 mₑ at 4° from c, 350 along b and 1600 at 4° from the normal to the bc plane, with a harmonic mean of 420. Their density-of-states mass, with all bands and valleys, is 28.6 mₑ. At the edge's own wavevector, the next band of its spin lies 2.94 eV lower. Among the states within 0.1 eV of the edge, that vertical distance falls to about 2.88 eV.", "The gap of these bands, 1.35 eV, is well under HSE06's, 2.79, so their edges may be other states than the real ones, or have other shapes.", "The conduction band may be cerium's 4f, which r²SCAN misplaces.", "The magnetic cell is twice as large as the crystal's primitive cell. That folds the bands, so the next band can be the same one, brought from another wavevector."], "on_the_method": {"known_error": "We have no test on magnets or on bands as narrow as its holes', whose masses depend strongly on the functional and the U, and whose real carriers often hop as small polarons."}}, "run_times": {"this_property": ["r²SCAN+U single point with band energies, 5 runs (16 atoms, 120 k-points, spin-polarised): from 37 s (bands at 55 k-points) to 1.9 min (bands at 320 k-points) on 16 vCPUs (Intel Xeon), summing to 6.7 min.", "BoltzTraP2, band interpolation and Boltzmann transport (16 atoms, 8 bands, 495 irreducible k-points): 6 s on 4 vCPUs (AMD EPYC).", "Together these used 1.8 vCPU-hours."]}}